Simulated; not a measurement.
{"formula": "Ca5ScAu6", "space_group": "Cmmm", "property": "relaxed structure and formation energy", "method": {"name": "r²SCAN", "program": "our DFT code", "known_error": "On alloys and other crystals with few anions or none in our tests, it missed measured formation enthalpies by 0.05 eV per atom and volumes by 1.5% on average. Its competing phases and elements may have used any of our builds. Put on one zero, their energies agreed within 0.13 meV per atom in nine of ten, but about one magnetic run in fifty ended in another state."}, "notes": ["A learned potential took the relaxation's first steps, and DFT finished it. No distortion of lower symmetry was looked for, except any that an order of spins or orbitals brings, so the crystal may be unstable against one.", "The values with spin–orbit coupling rest on a further run, with no atom moved. All the others leave it out. In our tests on six compounds, our DFT code and VASP differed by 0.01 eV per atom on average in the coupling's effect on the formation energy.", "The hull is built from a list of measured and predicted phases of these elements, in the same method. Most of those were relaxed by a learned potential and then loosely by DFT, which in a few left the potential's cell as it was.", "In our tests the cohesive energies of 22 transition metals missed by 0.4 eV per atom on average, and a compound carries its elements' errors in proportion.", "The states at the Fermi level are averaged over about 0.1 eV.", "A label such as Ca1 counts that element's sites, in the structure's order.", "The formation energy is relative to fcc Ca, hcp Sc (ferromagnetic in r²SCAN, unlike the real metal; the moments lower that metal by about 40 meV per Sc atom) and fcc Au.", "Our list of phases has no other structure of this formula, so none was compared."], "values": {"formation_energy_eV_per_atom": -0.811, "energy_above_hull_meV_per_atom": 43, "cohesive_energy_eV_per_atom": 3.73, "band_gap_eV": 0.0, "states_at_fermi_level_per_eV_per_atom": 0.66, "unenhanced_sommerfeld_coefficient_mJ_per_K2_per_mol_of_atoms": 1.55, "density_g_per_cm3": 8.71, "volume_Å3_per_atom": 22.68, "magnetic_order": "none", "formation_energy_with_spin_orbit_eV_per_atom": -0.827, "band_gap_with_spin_orbit_eV": 0.0, "states_at_fermi_level_with_spin_orbit_per_eV_per_atom": 0.62, "dimensions_of_bonding": 3, "is_polar": false, "nearest_neighbours_Å": {"Sc–Au": 2.91, "Ca–Au": 3.01}, "neighbours": {"Ca1": "8 Au (4 at 3.01 and 4 at 3.20 Å), 2 Sc at 3.55 Å and 4 Ca at 3.58 Å", "Ca2": "8 Au (4 at 3.13, 2 at 3.23 and 2 at 3.29 Å) and 6 Ca (2 at 3.55, 2 at 3.57 and 2 at 3.58 Å)", "Ca3": "8 Au (2 at 3.03, 4 at 3.04 and 2 at 3.17 Å) and 4 Ca (2 at 3.51 and 2 at 3.55 Å)", "Sc": "8 Au (4 at 2.91 and 4 at 2.96 Å) [cube]", "Au1": "2 Sc at 2.96 Å, 6 Ca (2 at 3.03, 2 at 3.20 and 2 at 3.23 Å) and 5 Au (1 at 3.13 and 4 at 3.45 Å)", "Au2": "1 Sc at 2.91 Å, 7 Ca at 3.01 to 3.29 Å and 3 Au (1 at 3.39 and 2 at 3.45 Å)"}, "lowest_mixture_of_other_formulas": [{"formula": "CaAu", "space_group": "P2_1/m", "share_of_atoms": 0.833, "formation_energy_eV_per_atom": -0.853, "structure_is_by_analogy": true}, {"formula": "ScAu", "space_group": "Cmcm", "share_of_atoms": 0.167, "formation_energy_eV_per_atom": -0.86, "structure_is_by_analogy": true}], "energy_above_that_mixture_meV_per_atom": 43}, "structure": {"cell": {"a": 5.018, "b": 15.268, "c": 7.105}, "sites": [["Ca", "2a", 0, 0, 0], ["Ca", "4i", 0, 0.333, 0], ["Ca", "4j", 0, 0.3302, 0.5], ["Sc", "2d", 0, 0, 0.5], ["Au", "4l", 0, 0.5, 0.2799], ["Au", "8n", 0, 0.1548, 0.2612]], "relaxed_in": "r²SCAN", "before_relaxation": {"source": "a calculated one from the Alexandria database", "space_group": "Cmmm", "cell": {"a": 5.052, "b": 15.326, "c": 7.214}, "sites": [["Ca", "2a", 0, 0, 0], ["Ca", "4i", 0, 0.3331, 0], ["Ca", "4j", 0, 0.3306, 0.5], ["Sc", "2d", 0, 0, 0.5], ["Au", "4l", 0, 0.5, 0.2775], ["Au", "8n", 0, 0.1554, 0.2613]]}}, "notes_on_the_results": {"notes": ["The ScAu in the mixture lies 5 meV per atom below a measured form, which is in space group Pm-3m (COD 1510291).", "No lower state came from starting with parallel spins."]}, "run_times": {"relaxation_and_ground_state": ["The learned potential PET-MAD, first guess at the structure, which DFT may not use (12 atoms): 12 s on 4 vCPUs (Intel Xeon).", "Our DFT code, r²SCAN single point, 4 runs (12 atoms): from 15 s (144 k-points, light settings) to 34 s (144 k-points, spin-polarised, light settings) on 4 vCPUs (AMD EPYC), summing to 93 s.", "Our DFT code, r²SCAN single point (12 atoms, 320 k-points): 14 s on 16 vCPUs (AMD EPYC).", "Our DFT code, r²SCAN relaxation, 2 runs (12 atoms, 4 steps): 13 s (144 k-points) and 16 s (320 k-points) on 16 vCPUs (AMD EPYC).", "Our DFT code, r²SCAN single point with band energies (12 atoms, 162 k-points, bands at 152 k-points): 15 s on 16 vCPUs (AMD EPYC).", "Our DFT code, r²SCAN single point with density of states (12 atoms, 72 k-points, 576-point k-mesh for the density of states): 12 s on 16 vCPUs (AMD EPYC).", "Our DFT code, r²SCAN+SOC single point with density of states (12 atoms, 72 k-points, 576-point k-mesh for the density of states): 38 s on 16 vCPUs (AMD EPYC).", "Together these used 36 vCPU-minutes."]}}